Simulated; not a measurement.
{"formula": "TlAgBaCl6", "space_group": "P312", "property": "effective masses", "method": {"name": "r²SCAN+rVV10 without spin–orbit coupling or phonons, as the bare bands' conductivity masses, averaged over each edge's carriers at 300 K", "program": "The DFT code and BoltzTraP2 26.3.1"}, "notes": ["A carrier's mass is the harmonic mean over directions.", "The distance to the next band is the least at one k-point, among the states within 0.1 eV of the edge.", "Coordinates of k are in the reciprocal axes of the conventional cell.", "The remaining notes are on the crystal's structure and ground state.", "r²SCAN+rVV10 puts Cu's and Ag's filled d levels too high, so such a compound's gap is typically 1 to 2 eV too narrow, and can close."], "caution": "Some of these results are doubtful; see the notes after them.", "values": {"electron_mass_mₑ": 1.0, "electron_masses_by_direction_mₑ": {"in the ab plane": 1.2, "along c": 0.78}, "electron_density_of_states_mass_mₑ": 0.93, "effective_density_of_conduction_states_at_300_K_per_cm3": 2.2e+19, "conduction_bottom_at": "Γ", "distance_to_the_next_conduction_band_eV": 3.21, "hole_mass_mₑ": 6.5, "hole_masses_by_direction_mₑ": {"in the ab plane": 6.3, "along c": 6.9}, "hole_density_of_states_mass_mₑ": 7.9, "effective_density_of_valence_states_at_300_K_per_cm3": 5.6e+20, "valence_top_at": "near k = (0.66, −0.33, 0.16)", "distance_to_the_next_valence_band_eV": 0.0}, "structure": {"cell": {"a": 6.88, "c": 6.513}, "sites": [["Tl", "1a", 0, 0, 0], ["Ag", "1c", "1/3", "2/3", 0], ["Ba", "1f", "2/3", "1/3", 0.5], ["Cl", "6l", 0.0268, 0.3208, 0.7677]], "relaxed_in": "r²SCAN+rVV10", "starting_structure": "a calculated one from the Alexandria database"}, "ground_state": {"method": "r²SCAN+rVV10", "program": "dft", "energy_above_hull_meV_per_atom": 51, "magnetic_order": "none"}, "notes_on_the_results": {"notes": ["The gap of these bands, 1.37 eV, is well under HSE06's with spin–orbit coupling, 2.40, so their edges may be other states than the real ones, or have other shapes.", "The remaining notes are on the crystal's structure and ground state.", "The crystal's relaxation began in space group C2 with 9 atoms in the primitive cell, and ended within 0.03 Å of the higher symmetry of space group P312."], "on_the_method": {"known_error": "We have no test on bands as narrow as its holes', whose masses depend strongly on the functional, and whose real carriers often hop as small polarons."}}, "run_times": {"this_property": ["r²SCAN+rVV10 single point with band energies, 5 runs (9 atoms, 32 k-points): from 14 s (bands at 182 k-points) to 25 s (bands at 320 k-points) on 16 vCPUs (Intel Xeon), summing to 97 s.", "r²SCAN+rVV10 single point with band energies (9 atoms, 32 k-points, bands at 1 k-point): 15 s on 4 vCPUs (Intel Xeon).", "BoltzTraP2, band interpolation and Boltzmann transport (9 atoms, 3 bands, 493 irreducible k-points): 5 s on 4 vCPUs (AMD EPYC).", "Together these used 27 vCPU-minutes."]}}